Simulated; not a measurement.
{"formula": "MgZrSe3", "space_group": "P2_1/m", "property": "effective masses", "method": {"name": "r²SCAN+rVV10 without spin–orbit coupling or phonons, as the bare bands' conductivity masses, averaged over each edge's carriers at 300 K", "program": "The DFT code and BoltzTraP2 26.3.1", "known_error": "In our tests against HSE06 with spin–orbit coupling, r²SCAN's mean masses were 8% off for the electrons of 12 semiconductors and 13% off for the holes of nine, which were mostly too light."}, "notes": ["A carrier's mass is the harmonic mean over directions.", "The distance to the next band is the least at one k-point, among the states within 0.1 eV of the edge."], "caution": "The crystal's structure or ground state is in some doubt; see the notes after the results.", "structure": {"cell": {"a": 6.796, "b": 3.845, "c": 9.387, "beta": 101.65}, "sites": [["Mg", "2e", 0.2168, 0.25, 0.47], ["Zr", "2e", 0.3483, 0.25, 0.8364], ["Se", "2e", -0.0132, 0.25, 0.678], ["Se", "2e", 0.5392, 0.25, 0.3425], ["Se", "2e", 0.7358, 0.25, -0.01]], "relaxed_in": "r²SCAN+rVV10", "starting_structure": "a calculated one from the Alexandria database"}, "values": {"electron_mass_mₑ": 0.69, "electron_masses_by_direction_mₑ": {"along b": 0.26, "along a": 3.5, "normal to the ab plane": 6.1}, "electron_density_of_states_mass_mₑ": 1.6, "effective_density_of_conduction_states_at_300_K_per_cm3": 5.2e+19, "conduction_bottom_at": "Γ", "distance_to_the_next_conduction_band_eV": 0.35, "hole_mass_mₑ": 0.51, "hole_masses_by_direction_mₑ": {"at 5° from the normal to the ab plane": 0.25, "along b": 0.98, "at 5° from a": 1.2}, "hole_density_of_states_mass_mₑ": 0.67, "effective_density_of_valence_states_at_300_K_per_cm3": 1.4e+19, "valence_top_at": "Γ", "distance_to_the_next_valence_band_eV": 0.06}, "ground_state": {"method": "r²SCAN+rVV10", "program": "dft", "energy_above_hull_meV_per_atom": 50, "magnetic_order": "none"}, "notes_on_the_results": {"notes": ["The remaining notes are on the crystal's structure and ground state.", "The crystal's relaxation moved far from the starting structure.", "At its size, the gap in r²SCAN+rVV10 is typically 20 to 40% too narrow, by our tests, and can be under half the real one."]}, "run_times": {"this_property": ["r²SCAN+rVV10 single point with band energies, 6 runs (10 atoms, 96 k-points): from 7 s (bands at 70 k-points) to 13 s (bands at 320 k-points) on 16 vCPUs (AMD EPYC), summing to 65 s.", "BoltzTraP2, band interpolation and Boltzmann transport (10 atoms, 5 bands, 591 irreducible k-points): 23 s on 4 vCPUs (AMD EPYC).", "Together these used 19 vCPU-minutes."]}}